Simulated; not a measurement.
{"formula": "Sc2Zr3C4", "space_group": "C2/m", "property": "surface energy and work function", "of": {"face": "(1 0 1)", "termination": "Sc2Zr3C4, with Sc2Zr3C4 at 2.34 Å beneath it as cut"}, "method": {"name": "r²SCAN on a slab", "program": "dft", "known_error": "In our r²SCAN tests on four faces of Fe and Ni, work functions were 0.25 to 1.0 eV too low, and Fe's mean surface energy matched measurement; other magnets' are untested."}, "notes": ["The slab was started in the crystal's magnetic order, and no other was tried at the face.", "The surface stress is rough: in our test on one face of a metal, it went from 0.8 to 1.9 N/m with the mesh and the thickness.", "The slab is bare and stoichiometric. A learned potential (PET-OMat) chose its cut and starting positions, from which r²SCAN relaxed it. A reconstruction may have been missed, and no other thickness was tried."], "caution": "The crystal's structure or ground state is in some doubt; see the notes after the results.", "structure": {"cell": {"a": 11.087, "b": 3.333, "c": 8.25, "beta": 120.56}, "sites": [["Sc", "4i", 0.3881, 0, 0.6112], ["Zr", "2a", 0, 0, 0], ["Zr", "4i", 0.2039, 0, 0.8094], ["C", "4i", 0.2059, 0, 0.301], ["C", "4i", 0.3988, 0, 0.0995]], "relaxed_in": "r²SCAN", "starting_structure": "a calculated one from the Alexandria database", "slab": {"atoms": 45, "thickness_A": 11.7, "surface_cell": {"a": 3.33, "b": 16.85, "gamma": 90.0}}}, "values": {"surface_energy_J_per_m2": 1.53, "work_function_eV": 3.54, "tensile_surface_stress_averaged_over_directions_N_per_m": 2.2, "outer_atoms_move_out_from_slab_middle_A": {"Zr": {"least": -0.12, "greatest": -0.02}, "C": -0.07, "Sc": -0.04}}, "ground_state": {"method": "r²SCAN", "program": "dft", "energy_above_hull_meV_per_atom": 16, "magnetic_order": "ferromagnetic", "kind_of_order_is_decided_in_this_method": false}, "notes_on_the_results": {"notes": ["The cut breaks 21.4 Sc–Zr (3.25 to 3.50 Å), 10.7 Zr–Zr (3.23 to 3.28 Å), 7.1 Sc–C (2.32 to 2.35 Å), 7.1 Zr–C (2.27 to 2.37 Å) and 3.6 Sc–Sc (3.13 Å) bonds per nm², for the two new faces together.", "The remaining notes are on the crystal's structure and ground state.", "The magnetic order is undecided, since no order with opposed spins was tried. DFT often gives a metal weak moments that the real one lacks, so this one's may not be real."]}, "run_times": {"this_property": ["The learned potential PET-OMat, first guess at the structure, which DFT may not use (9 atoms): 12 s on 4 vCPUs (AMD EPYC).", "The learned potential PET-OMat, screening and relaxations of candidate slabs, 3 runs (at most 96 atoms): from 31 s (1 face) to 1.8 min (18 faces) on 16 vCPUs, summing to 2.9 min.", "r²SCAN relaxation in a fixed cell, 3 runs (spin-polarised, cell with vacuum): from 76 s (18 atoms, 121 k-points, 6 steps) to 4.2 min (45 atoms, 33 k-points, 5 steps) on 16 vCPUs (Intel Xeon), summing to 8.6 min.", "r²SCAN single point, 3 runs (spin-polarised, cell with vacuum): from 1.7 min (18 atoms, 170 k-points) to 4.7 min (45 atoms, 68 k-points) on 16 vCPUs (Intel Xeon), summing to 11 min.", "r²SCAN single point, 2 runs (9 atoms, spin-polarised): 4.9 min (1,700 k-points) and 19 min (1,904 k-points) on 4 vCPUs.", "r²SCAN single point (9 atoms, 1,792 k-points, spin-polarised): 5 s on one H100 GPU.", "Together these used 7.6 vCPU-hours and 5 s of an H100.", "These runs were for 3 cuts of its faces together."]}}